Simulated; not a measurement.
{"formula": "La5CTe4", "space_group": "I4", "property": "optical response and colour of a metal", "method": {"name": "r²SCAN+rVV10", "program": "dft", "known_error": "In our tests on 21 metals, its reflectance near 633 nm missed the measured one by 4 percentage points in the median, but by 19 to 28 in copper, TiN and AuAl₂, and in an earlier test by 38 in VN."}, "notes": ["The spectrum is that of independent particles, without local fields or spin–orbit coupling. The free electrons' damping isn't calculated, but taken as 0.1 eV. The transitions between bands are smeared by 0.1 eV, and their lifetimes, which would smooth peaks and dips, are left out.", "A reflectance is a flat surface's at normal incidence, and the colour is that of its mirror reflection in daylight. They and ε are means over polarisations. The film is free-standing and has that mean ε, and the sunlight is AM1.5G. The sphere is far smaller than the wavelength, and a value for a range is a mean over photon energy.", "r²SCAN+rVV10 misplaces the f levels of La, so the transitions from or to them are unreliable.", "The lowest plasmon is taken as the first energy at which ε₁ rises through zero with an ε₂ under 2, or under 5 if that zero is sharp. The strongest peak of energy loss can lie far higher. Over 8 eV ε₁ often grazes zero, so the plasmon can be many eV wide, and another zero could have counted. Its energy hasn't been tested against measurement."], "structure": {"cell": {"a": 9.905, "c": 6.394}, "sites": [["La", "2a", 0, 0, 0], ["La", "8c", 0.0919, 0.2551, 0.4465], ["C", "2a", 0, 0, 0.4028], ["Te", "8c", 0.0858, 0.3081, 0.9481]], "relaxed_in": "r²SCAN+rVV10", "starting_structure": "a calculated one from the Alexandria database"}, "values": {"unscreened_plasma_energy_of_free_electrons_eV": 3.17, "least_unscreened_plasma_energy_over_polarisations_eV": 2.96, "polarisation_of_plasmon_and_onset": "along c", "lowest_plasmon_eV": 10.8, "interband_onset_eV": null, "reflectance_percent": {"450 nm": 26, "550 nm": 24, "633 nm": 23, "650 nm": 23}, "permittivity_at_633_nm": {"ε1": 6.0, "ε2": 4.2}, "interband_ε2": {"0.5 eV": 19, "0.75 eV": 7.4, "1 eV": 4.1, "1.25 eV": 2.9, "1.5 eV": 2.1, "2 eV": 4.1, "3 eV": 5.0, "5 eV": 9.5}, "colour_CIELAB": {"L*": 56, "a*": 0, "b*": -3, "C*": 3}, "sunlight_absorbed_by_an_opaque_piece_percent": 66, "daylight_through_a_10_nm_film_percent": 62, "width_of_hyperbolic_range_eV": 0.0, "absorption_of_a_small_sphere_in_water_um2_per_um3": {"400 to 700 nm": 9.4, "700 to 1350 nm": 16}, "mean_interband_ε2_from_800_to_2500_nm": 5.7}, "ground_state": {"method": "r²SCAN+rVV10", "program": "dft", "energy_above_hull_meV_per_atom": 57, "magnetic_order": "none"}, "notes_on_the_results": {"notes": ["The free electrons' plasma energy is 3.17 eV (3.0 across c and 3.5 along c). The plasmon is given for light polarised along c, where the crystal conducts best. That polarisation's ε₁ first rises through zero at 1.30 eV, but with an ε₂ of 2.4 that is too damped to count as a plasmon. With such a loss a zero counts only if its width is under a fifth of its energy, and this one's width is 0.29 eV, which depends on the assumed damping. The lowest zero that is sharp, or has little loss, is the plasmon at 10.80 eV.", "Up to 8 eV, the mean ε₂ of the transitions between bands has a local peak of 10 at 4.7 eV. For light polarised along c, the ε₂ of the transitions between bands is already over 1 at 0.3 eV, the lowest energy that is looked at, so no onset is given. A clear window, in which it stays under 1 just above the plasmon, is looked for only where the plasmon lies under 5 eV.", "Between 0.5 and 5 eV, a small sphere of it in water absorbs with its most prominent peak at 1.16 eV, where its cross-section for each volume is 31 μm² per μm³ and ε is −2.5 + 3.1i for the polarisation that absorbs most. By 5 eV that cross-section has risen further, to 41. The sphere's plasmon needs ε₁ near −3.5 and a small ε₂.", "From 6.09 eV to 6.48 eV, ε₁ is negative for one polarisation and positive for another, and that is the widest of several such stretches. But to count as hyperbolic it has to be larger in size than ε₂ in both, and no such range is 0.05 eV wide. Within that stretch it comes nearest at 6.23 eV, where ε is −0.41 + 7.8i across c and 0.43 + 8.1i along c."]}, "run_times": {"this_property": ["r²SCAN+rVV10 single point with independent-particle optics (10 atoms, 180 k-points, 90-point k-mesh for the optics, 209 bands, k·p interpolation between the k-points): 2.1 min on 4 vCPUs (AMD EPYC)."]}}